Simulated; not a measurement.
{"formula": "La3ZnAlS7", "space_group": "P6_3", "property": "Bader charges", "method": {"name": "r²SCAN, with Bader's analysis of the density", "program": "our DFT code", "known_error": "In our tests on over 100 crystals, our DFT code's and VASP's mean charges of an element differed by 0.01 e in the median, and by about 0.3 e at most, in perchlorates, where our DFT code's match a calculation with all the electrons."}, "notes": ["Sites are numbered by element in the order of the structure's list, and are given only where an element's atoms differ by 0.05 e or more.", "A Bader charge is not an oxidation state: in a salt it's usually smaller, and in an alloy it also counts how the atoms share the space.", "Our own script averages the atoms' charges, and gives any maximum of the density on a bond between two like atoms of a non-metal or metalloid to those atoms.", "The remaining notes are on the crystal's structure and ground state.", "The gap in r²SCAN is typically 20 to 30% too narrow, by our tests."], "caution": "The crystal's structure or ground state is in some doubt; see the notes after the results.", "values": {"mean_charges_e": {"La": 1.97, "Zn": 0.78, "Al": 2.35, "S": -1.29}, "charges_of_unlike_sites_e": {"S1": -1.42, "S2": -1.16, "S3": -1.39}, "mean_basin_volumes_Å3": {"La": 20.9, "Zn": 13.0, "Al": 5.0, "S": 28.4}}, "structure": {"cell": {"a": 10.277, "c": 6.118}, "sites": [["La", "6c", 0.1376, 0.3752, 0], ["Zn", "2a", 0, 0, 0.0643], ["Al", "2b", "1/3", "2/3", 0.419], ["S", "2b", "1/3", "2/3", 0.7827], ["S", "6c", 0.0927, 0.2485, 0.5337], ["S", "6c", 0.1038, 0.5833, 0.2723]], "relaxed_in": "r²SCAN", "starting_structure": "a calculated one from the Materials Project"}, "ground_state": {"method": "r²SCAN", "program": "our DFT code", "energy_above_hull_meV_per_atom": 7, "magnetic_order": "none"}, "notes_on_the_results": {"notes": ["The remaining notes are on the crystal's structure and ground state.", "The crystal's relaxation moved far from the starting structure."]}, "run_times": {"this_property": ["Our DFT code, r²SCAN single point with Bader charges (24 atoms, 96 k-points): 24 s on 16 vCPUs (AMD EPYC)."]}}